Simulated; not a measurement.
{"formula": "Rb2CeUO6", "space_group": "Fm-3m", "property": "refractive index and optical absorption", "method": {"name": "r²SCAN with spin–orbit coupling, by independent particles, with the shift that would give HSE06's gap without the coupling, and without excitons, local fields or phonons", "program": "dft", "known_error": "In our tests it missed 15 measured gaps of compounds of Tl, Pb or Bi by 0.4 eV on average, mostly too low, and eight refractive indices were 4% too high."}, "notes": ["Each transition is smeared by 0.1 eV, which limits how well an onset is placed.", "The remaining notes are on the crystal's structure and ground state.", "Where empty 5f levels set the gap, that in r²SCAN can be far narrower than a hybrid functional's, and we haven't tested it against measurement.", "With spin–orbit coupling a gap in r²SCAN is usually too narrow, so it needn't be nearer the real one than the gap without."], "values": {"refractive_index_at_long_wavelengths": 2.09, "electronic_permittivity": 4.35, "refractive_index_at_589_nm": 2.17, "abbe_number": 17, "onset_of_direct_absorption_at_1_per_μm_eV": 3.61, "onset_above_band_gap_eV": 0.46, "onset_of_direct_absorption_at_10_per_μm_eV": 3.89, "direct_absorption_at_589_nm_per_μm": 0, "efficiency_of_an_ideal_solar_cell_0.5_μm_thick_by_direct_absorption_percent": 1.1}, "structure": {"cell": {"a": 8.707}, "sites": [["Rb", "8c", 0.25, 0.25, 0.25], ["Ce", "4a", 0, 0, 0], ["U", "4b", 0.5, 0.5, 0.5], ["O", "24e", 0.2599, 0, 0]], "relaxed_in": "r²SCAN", "starting_structure": "a calculated one from the Alexandria database"}, "ground_state": {"method": "r²SCAN", "program": "dft", "energy_above_hull_meV_per_atom": 37, "magnetic_order": "none"}, "notes_on_the_results": {"notes": ["Every transition is moved up by 1.54 eV, which without the coupling would make the least direct gap 3.63 eV, as in HSE06. The coupling narrows r²SCAN's least direct gap by 0.48 eV, to 1.60 eV, which the shift makes 3.14 eV. It narrows r²SCAN's band gap by 0.48 eV, and the same change turns the 3.63 eV in HSE06 into 3.14 eV.", "Direct absorption that is under 1 per μm, but can still matter in a thick piece, begins at the least direct gap of 3.14 eV.", "Up to 10 eV, the mean ε₂, smoothed by 0.1 eV, has 5 peaks, of which the lowest in energy and the most prominent are 4.5 at 4.6 eV, 3.3 at 5.4 eV, 4.2 at 6.5 eV and 4.3 at 7.4 eV.", "Sunlight (AM1.5G) offers 1.2 mA/cm² above the band gap of 3.14 eV, of which a film 500 nm thick on a mirror, with no reflection at its front, absorbs 0.4. With only the radiative loss of a perfect absorber with that gap, a film's efficiency would be 1.1%.", "Without the coupling, by the same functional and shift, absorption would reach 1 per μm at 3.87 eV, which is 0.24 eV above its band gap of 3.63 eV; the index at 589 nm would be 2.17; the Abbe number would be 17.6; a film's efficiency would be 0.2%.", "With an empty 5f shell, the real absorption can begin far under HSE06's gap. UO₃'s begins about 1 eV under it (Wei et al., Chem. Sci. 16, 6744, 2025), and uranyl salts absorb from 2.5 eV (Skrodzki et al., Sci. Rep. 8, 11629, 2018), though our HSE06 gives UO₂F₂ a gap of 5.0 eV. r²SCAN misplaces the f levels of Ce and uranium, so the transitions from or to them are unreliable."]}, "run_times": {"this_property": ["HSE06 single point (10 atoms, 4×4×4 k-mesh): 16 s on 16 vCPUs (Intel Xeon).", "r²SCAN+SOC single point with band energies (10 atoms, 4×4×4 k-mesh, with a search for the band edges over many further k-points): 7 s on 16 vCPUs (Intel Xeon).", "r²SCAN+SOC single point with independent-particle optics (10 atoms, 5×5×5 k-mesh, 30×30×30 k-mesh for the optics, 118 empty bands): 26 min on 32 vCPUs (Intel Xeon).", "r²SCAN single point with independent-particle optics (10 atoms, 5×5×5 k-mesh, 30×30×30 k-mesh for the optics, 99 bands): 61 s on 16 vCPUs (Intel Xeon).", "r²SCAN single point with independent-particle optics (10 atoms, 5×5×5 k-mesh, 99 bands, k·p interpolation between the k-points): 40 s on 4 vCPUs (Intel Xeon).", "Together these used 14 vCPU-hours."]}}